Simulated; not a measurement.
{"film": "amorphous Ga₂O₃", "defect": "one added F", "series": "Added F atoms in amorphous Ga₂O₃, from site to site", "method": "Plane-wave PAW DFT in our DFT code, at the one k-point (¼, ¼, ¼) and at the film's own fixed lattice. r²SCAN found the structures, with the middle of a smooth cutoff at 330 eV in the searches and then at 540 eV. HSE06, DD-PBE0 and HISS are single points at those structures, at 510 eV. DD-PBE0 has 1/ε∞ = 0.307 of exact exchange, by the film's calculated ε∞, and HISS is a double range-separated hybrid. An even number of electrons was relaxed without spin, and then tested for a lower magnetic state in r²SCAN, but not in the hybrids. \"HSE06, relaxed\" is no single point, but has each structure converged again in HSE06. At each charge DFT relaxed starting structures about the site. Where a first round of those gave a form of the wanted sort, with an even number of electrons, a learned potential proposed more. The lowest form of that sort was taken, which needn't be the lowest in the cell. Where hops were searched, it then settled, step by step, into any lower minimum that it reaches with its charge kept, either over less than 0.2 eV or, if that minimum is no hop away, by a way no higher than its lowest hop. The film wasn't annealed about it. Only the ion F⁻ was searched, between the film's atoms or in the place of an O that it pushes out. The first starts lay within about 3.5 Å of the chosen O, and were followed wherever they relaxed to. A formation energy has the Fermi level at the same method's conduction edge, counts F from ½F₂ at rest, and has Kumagai and Oba's correction for a charge's images. The edges are from a 2×2×2 mesh through Γ. Electrons that spread over more than a quarter of the atoms are the band's, and give no value. Atoms' charges and spins, lengths and harmonic wavenumbers are r²SCAN's, the last with all but the defect's own atoms held. A free energy adds the ideal gases, those atoms' modes and an O₂'s spin states, less the chosen O's three modes for each O of the film that those atoms include or replace, and no other change in the film's vibrations or edges. To see whether the glass itself had relaxed, each of r²SCAN's forms was undone and relaxed, which can miss a gain. A form one hop away wasn't, and may include one. It's the end of a hop that was recorded, and others may end lower. In, Ga and Zn count as bonded to O, F or N within 2.65, 2.35 and 2.5 Å, and to Cl within 0.35 more. Two anions are bonded within 2.1 Å, or 2.3 with Cl. A metal's count of O leaves out an added O₂. Its bond to O is broken or made if it passes that length by 0.15 Å on both sides. Coordinates are in Å from the middle of the defect's anions, or from the O that has most of a lone hole, as are a form's distances to the chosen site and to other forms. The film's change leaves out any atom that is added or taken out, with its bonds.", "film's_making": "The film is modelled by 8 cubic, periodic and stoichiometric cells of 180 atoms, with no surface and no hydrogen of their own. A learned potential cooled each from a melt, at 10 K/ps from 1,900 to 700 K, at no pressure. r²SCAN relaxed the cells to zero pressure, though a cube keeps a shear stress of about 1 GPa, and aged them: it put a vacancy (neutral, and +2) or a proton at each O, or a hydride beside each metal atom, relaxed, undid that and relaxed again, and kept any form that was over 0.04 eV lower with no O–O or metal–metal bond. A wider search can still find lower ones. A sputtered or ALD film isn't made so, and its structure may differ.", "known_errors": "At 30 sites of ten such defects in three compositions, r²SCAN's search was repeated with up to twice the starts and other random shakes. Of their 55 forms, 51 kept their energy within 0.05 eV. The other four differed by 0.3 to 0.5 eV (20 to 35% of r²SCAN's mean gap), two each way, so a search can miss a lower form. In cells four times as large, relaxed again in r²SCAN at the lower cutoff and with no new search, 55 formation energies moved by 0.13 eV, and 39 levels by 0.12 (root mean squares; both about 9% of that gap). Those of charged added O, of two holes and of two trapped electrons moved by up to 0.5. At the same structures, 16 r²SCAN levels differed in VASP by 0.04 eV, and 47 formation energies by 0.08 (root mean squares; 3 and 6% of that gap).", "lab_check": "No energy or level of this defect in an amorphous film was compared with a measurement, so those and their trends with composition are unchecked. In crystals, the enthalpies of making ZnF₂ and GaF₃ from their metals' oxides and F₂, with O₂ given off, were compared with measured ones, at 298 K and with r²SCAN's harmonic modes. HSE06's were 2.5% off (0.05 eV for each F; a root mean square), within our bar of 0.2 eV, r²SCAN's and DD-PBE0's 3%, and HISS's 6%. HSE06's gap of amorphous InGaZnO₄ is 21% under measured ones, and DD-PBE0's and HISS's are 8 to 9% over.", "cell": {"atoms": "Ga72 O108", "side_Å": 12.96, "film's_density_g/cm³": 5.26}, "site": "cell 8, site 83, an O that was chosen at random, apart from its cell's others", "cell's_gap_eV": {"r²SCAN": 2.52, "HSE06": 3.67, "DD-PBE0": 4.97, "HISS": 4.71, "HSE06, relaxed": 3.71}, "calculated_static_permittivity_in_the_correction": 11.1, "charges": [{"charge": "−1", "starting_structures": "45", "it_is": "a fluoride ion", "its_anions": [{"atom": "F", "its_metals_(and_how_many_O_each_has)": "Ga at 2.05 Å (5 O), Ga at 2.05 Å (4 O)", "Bader_charge_e": -0.81}], "from_the_chosen_site_Å": 4.58, "film's_change": {"furthest_move": "O by 0.61 Å", "move_over_0.5_Å": "1 O"}, "atoms_within_3.5_Å_xyz": "F 0.00 0.00 0.00; Ga 1.79 0.60 0.80; Ga -0.04 1.20 -1.66; O 1.38 1.95 -0.64; O 2.43 -0.96 -0.19; O -0.99 -1.02 2.30; O -1.92 0.97 -1.66; O 0.41 -0.29 -2.68; Ga 1.60 -1.37 -1.76; O -1.85 -2.10 -0.60; Ga -1.11 -2.43 1.08; O 0.97 1.95 1.90; O 1.91 -0.67 2.31; Ga -2.80 -0.63 -1.22; O 0.63 -2.95 0.96", "its_own_atoms'_wavenumbers_cm⁻¹": [366, 300, 209], "formation_energy_eV": {"r²SCAN": -3.34, "HSE06": -3.32, "DD-PBE0": -3.9, "HISS": -3.87, "HSE06, relaxed": -3.34}, "of_which_the_images'_correction_in_r²SCAN_eV": 0.12, "to_add_for_a_free_energy_eV": {"against": "1 bar of F₂", "100 °C": 0.33, "250 °C": 0.45}}], "note_on_the_runs": "A run of rough relaxations has up to four, with the time of all and the steps of the longest.", "run_times": ["rough r²SCAN relaxations of a search, in our DFT code, 13 runs (180 to 181 atoms): 83 to 1,079 s each on 4 vCPUs (AMD EPYC, Intel Xeon).", "relaxations with a learned potential, and not DFT (181 atoms): 9 s on one shared H100.", "r²SCAN relaxation and single point, in our DFT code, 2 runs (180 to 181 atoms): 269 to 294 s each on 8 vCPUs (AMD EPYC, Intel Xeon).", "single points in HSE06, DD-PBE0, HISS, with the search for lower states, in our DFT code (181 atoms): 46 s on one H100.", "HSE06 relaxation and single point, in our DFT code (181 atoms): 30 s on one H100.", "r²SCAN force constants by finite differences, in our DFT code, 2 runs (180 to 181 atoms): 331 to 580 s each on 8 vCPUs (AMD EPYC, Intel Xeon).", "the molecule F₂ in each method, with its modes, in our DFT code (2 atoms): 117 s on 8 vCPUs (AMD EPYC).", "rough r²SCAN relaxations of a search, in our DFT code (180 atoms): 46 s on 8 vCPUs (AMD EPYC).", "single points in HSE06, DD-PBE0, HISS, with the search for lower states, in our DFT code (180 atoms): 50 s on one H200.", "HSE06 relaxation and single point, in our DFT code (180 atoms): 30 s on one H200.", "single points in r²SCAN, HSE06, DD-PBE0, HISS, with the search for lower states, in our DFT code (180 atoms): 123 s on one H200.", "single points in HSE06, with the search for lower states, in our DFT code (180 atoms): 40 s on one H200."]}